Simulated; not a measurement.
{"formula": "ZnTiO3", "space_group": "R-3", "property": "doping limits", "method": {"name": "r²SCAN supercells of the charged native defects, at one k-point, corrected for their size, and set against HSE06's band edges, with the energies of some that come near setting a limit from a larger supercell of 190 atoms", "program": "VASP 6.6.1, with our DFT code for the band edges and the permittivity, and pydefect 0.10.1 for the correction", "known_error": "Where two crystals' limits differed by 0.75 eV or more, the one with the lower value had reached the higher measured carrier density in 26 of 26 p-type pairs, mostly against three oxides, and 36 of 47 n-type ones, and in wide gaps the limits can be too hopeful by 0.7 eV or more."}, "notes": ["The limits are from vacancies of Zn, Ti and O; interstitial Zn, Ti and O; the antisites O on Zn, O on Ti, Zn on O, Ti on O, Ti on Zn and Zn on Ti. Net charges are in brackets, with any spin. With its electrons paired, each is taken at its usual charges, or, if it has none, at growing charges of both signs, up to one that is too great for it, and beyond 4 only as far as its ions' full charges lead. Unpaired electrons are tried where one of those states has a level for them. A listed state needn't be the defect's stable one anywhere in the gap, and at a high charge may include carriers that the host traps beside it. The supercell has 80 atoms, and its images lie 10.1 Å apart. There, at one mean-value k-point, away from Γ, VASP relaxed 76 defect structures with PBEsol, and then, with r²SCAN, each defect's best at each charge that it held. A relaxation stops, often at its first step in the second functional, once it is predicted to gain under 4 meV more in the first or 8 meV in the second, and that gain is counted. One that runs out of steps may have up to 50 meV left. The size correction (after Kumagai and Oba) uses a static permittivity of 20 to 26 by axis.", "A limit is the Fermi level at which the first of these native defects costs nothing, and says nothing of whether a dopant dissolves or is shallow.", "The remaining notes are on the crystal's structure and ground state.", "In a wide-gap oxide of Ti, V, Nb, Ta, Mo or W, the gap in r²SCAN is typically 0 to 15% below the measured edge of absorption, by our tests."], "caution": "Some of these results are doubtful; see the notes after them.", "values": {"host_band_gap_eV": 4.77, "p_type_limit_above_valence_band_eV": 2.01, "n_type_limit_below_conduction_band_eV": 0.74, "growth_for_these_limits": "the best for each doping"}, "structure": {"cell": {"a": 5.071, "c": 13.874}, "sites": [["Zn", "6c", 0, 0, 0.1395], ["Ti", "6c", 0, 0, 0.3542], ["O", "18f", 0.0163, 0.3702, 0.9209]], "relaxed_in": "r²SCAN", "starting_structure": "a calculated one from the Materials Project"}, "ground_state": {"method": "r²SCAN", "program": "our DFT code", "energy_above_hull_meV_per_atom": 9, "magnetic_order": "none"}, "notes_on_the_results": {"notes": ["Aligned by the mean electrostatic potential, HSE06's valence-band top lies 0.78 eV below r²SCAN's, and its conduction-band bottom 0.54 eV above r²SCAN's, whose gap is 3.45 eV with the supercell's settings. HSE06 can make a gap this wide too narrow, and both limits too hopeful. In our tests the limits were up to 0.7 eV too hopeful in main-group oxides and nitrides, and the gaps fell shortest in salts, while those of titanates and a tantalate were about right. The chemical potentials are bounded by the crystal's competing phases, calculated in our DFT code with r²SCAN at 0 K, and by O₂ at 1000 K and 1 bar, with free energies from CODATA and the NIST-JANAF tables. Any lower form of its own formula is ignored. These energies put the crystal 9 meV per atom above its competing phases of other formulas, which is within the functional's error, so it is taken as level with them, which narrows the chemical potentials' range or fixes them.", "With r²SCAN, VASP also relaxed the defects that come within 0.2 eV of setting a limit in a larger supercell, of 190 atoms whose images lie 13.6 Å apart, and corrected them likewise. That changed their energies by +0.06 eV for Ti on Zn (2+), −0.07 eV for Zn on Ti (2−) and 0.00 eV for the Zn vacancy (2−). The results include those changes, while the structures and the other defects' energies are the first cell's. The first cell alone gave a p-type limit of 2.04 eV and an n-type limit of 0.70 eV. In our tests, doubling the cell once more moved such defects' pinning levels by 0.03 eV on average, either way, and by 0.16 at most.", "p-type limit: 2.01 eV, counted from the valence-band top into the gap. With the Fermi level there, Ti on Zn (2+) costs nothing. This is with chemical potentials, counted from the elements at 0 K, of −2.17 eV for Zn, −7.85 eV for Ti and −1.10 eV for O, in equilibrium with O₂ gas at 1000 K and 1 bar, solid ZnO from the Materials Project and solid Zn₂Ti₃O₈ from the Materials Project.", "In that growth, with the Fermi level at the valence-band top, the formation energies, in the order in which the donors would pin it, are −4.02 eV for Ti on Zn (2+), −5.80 eV for interstitial Ti (4+), −2.49 eV for interstitial Zn (2+), −2.36 eV for the O vacancy (2+), −4.42 eV for Zn on O (4+), −6.57 eV for Ti on O (6+), −3.03 eV for interstitial Ti (3+, spin 1/2), −4.03 eV for Ti on O (5+, spin 1/2), −2.28 eV for interstitial Zn (3+, spin 1/2), −1.48 eV for Zn on O (3+, spin 1/2), −0.48 eV for Ti on Zn (+, spin 1/2), −1.38 eV for Ti on O (4+), 1.31 eV for Ti on O (3+, spin 1/2), 1.03 eV for Zn on O (2+), 1.11 eV for the O vacancy (+, spin 1/2), 1.41 eV for interstitial Zn (+, spin 1/2), 3.26 eV for O on Zn (2+), 4.42 eV for Ti on O (2+), 3.95 eV for O on Zn (+, spin 1/2) and 8.27 eV for Ti on O (+, spin 1/2). Where a defect costs more at a greater charge, by these energies it never takes that charge with the Fermi level in the gap. Ti on Zn (2+) has 6 O at 1.89 to 2.11 Å, where Zn had 6 O at 2.02 to 2.23 Å.", "n-type limit: 0.74 eV, counted from the conduction-band bottom into the gap. With the Fermi level there, Zn on Ti (2−) costs nothing. This is with chemical potentials, counted from the elements at 0 K, of 0.00 eV for Zn, −3.50 eV for Ti and −3.27 eV for O, in equilibrium with elemental Zn, solid ZnO from the Materials Project and solid Zn₂Ti₃O₈ from the Materials Project.", "In that growth, with the Fermi level at the conduction-band bottom, the formation energies, in the order in which the acceptors would pin it, are −1.48 eV for Zn on Ti (2−), −1.29 eV for the Zn vacancy (2−), −1.24 eV for the Ti vacancy (4−), 0.95 eV for interstitial O (2−), 1.63 eV for the Ti vacancy (3−, spin 1/2), 2.24 eV for O on Zn (4−), 2.40 eV for O on Zn (3−, spin 1/2), 3.78 eV for O on Ti (4−), 3.54 eV for O on Zn (2−), 5.61 eV for O on Ti (3−, spin 1/2), 1.97 eV for Zn on Ti (−, spin 1/2), 5.96 eV for Ti on O (2−), 3.56 eV for interstitial O (−, spin 1/2), 7.78 eV for O on Ti (2−), 6.50 eV for O on Zn (−, spin 1/2) and 10.48 eV for O on Ti (−, spin 1/2). Zn on Ti (2−) has 6 O at 1.97 to 2.30 Å, where Ti had 6 O at 1.87 to 2.09 Å.", "O on Zn (4+), O on Zn (3+), O on Ti (2+) and O on Ti (+) are left out, since each doesn't hold that charge here, and takes electrons from the valence band or from distant atoms. O on Ti (6−), O on Ti (5−), Zn on O (2−), Zn on O (−), Ti on O (4−), Ti on O (−) and Ti on O (3−) are left out, since each doesn't hold that charge here, and gives electrons to the conduction band or to distant atoms. Whether a defect holds a charge was tested only in PBEsol or r²SCAN, so a state that is left out might be held with the Fermi level between r²SCAN's band edge and HSE06's. A hole or an electron in a wide orbital that is made of a band's own states is taken to move with that band's edge from r²SCAN to HSE06. The formation energies above include that change, which is 0.78 eV for interstitial Zn (3+, spin 1/2) and 1.07 eV for Ti on O (2−).", "The remaining notes are on the crystal's structure and ground state.", "Only estimates put some other structures of this formula higher, so one may still be lower. They rest partly on a stored DFT result in our DFT code's r²SCAN, and partly on structures that a learned potential relaxed, and DFT didn't."]}, "run_times": {"this_property": ["Our DFT code, r²SCAN single point (10 atoms, 98 k-points): 4 s on 4 vCPUs (AMD EPYC 9R14).", "Our DFT code, HSE06 single point with band energies (10 atoms, 4×4×4 k-mesh, bands at 4 k-points): 33 s on 16 vCPUs (AMD EPYC).", "Our DFT code, r²SCAN single point with band energies (10 atoms, 6×6×6 k-mesh, bands at 4 k-points): 7 s on 4 vCPUs (AMD EPYC).", "Our DFT code, r²SCAN DFPT Γ-point phonons, permittivity and Born charges with their ground state (10 atoms, 98 k-points, further k-points of its own for the field's response): 13 s on 16 vCPUs (AMD EPYC).", "pydefect, finite-size charge corrections, 117 runs: 2 to 4 s each on 4 vCPUs (AMD EPYC), summing to 5.4 min.", "Its runs, timed or not, include those on the perfect crystal, and any on an element, but not those behind its hull of competing phases."]}}